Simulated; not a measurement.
{"formula": "Tl2CeAcS4", "space_group": "P2/m", "property": "electric field gradients and quadrupole couplings", "method": {"name": "r²SCAN+rVV10", "program": "dft", "known_error": "In our tests on 74 crystals, none a known magnet or with a U, 83 quadrupole couplings lay typically 10% from the measured ones, but small ones can be far off, and in four salts with nearly degenerate d orbitals Fe's Mössbauer splittings were mostly 1.6 to 3 times too large."}, "notes": ["The gradients are for atoms at rest. Vzz is the tensor's principal value of largest size. A coupling is the size of eQVzz/h, for the isotope's tabulated quadrupole moment Q (Stone, IAEA, INDC(NDS)-0833, 2021). A site's number counts its element's sites in the structure's order.", "Spin–orbit coupling is left out, which can move the gradients at and beside Tl and Ce. In our tests it moved some heavy elements' by next to nothing, and Bi's in Bi₂Se₃ by over half.", "We haven't compared a gradient at Tl1, Tl2 and Ac with measurement, so the known error doesn't cover it.", "The gradients are those of the magnetic state, whose order, uneven filling of the orbitals or slight distortion can give a site a gradient or an asymmetry that the structure's symmetry forbids. Where it makes a site's atoms differ, the largest is given. An NQR line leaves out the hyperfine field of that order, which would split it.", "The remaining notes are on the crystal's structure and ground state.", "r²SCAN leaves the 4f electron of trivalent Ce at the Fermi level, which can make an insulator a metal. A partly filled 4f shell has several states in r²SCAN, and a calculation can end in one that is up to 0.1 eV per atom above the lowest.", "The ground state leaves out spin–orbit coupling, which may narrow or close its gap.", "r²SCAN+rVV10 can choose the wrong magnetic order, or give one to a crystal that really has none."], "caution": "Some of these results are doubtful; see the notes after them.", "structure": {"cell": {"a": 7.457, "b": 4.305, "c": 7.761, "beta": 108.69}, "sites": [["Tl", "1a", 0, 0, 0], ["Tl", "1e", 0.5, 0.5, 0], ["Ce", "1f", 0, 0.5, 0.5], ["Ac", "1g", 0.5, 0, 0.5], ["S", "2m", 0.2269, 0, 0.7084], ["S", "2n", 0.2524, 0.5, 0.2875]], "relaxed_in": "r²SCAN+rVV10", "starting_structure": "a calculated one from the Alexandria database"}, "values": {"sites": {"Tl1": {"Vzz_1e21_V_per_m2": -5.27, "asymmetry": 0.1}, "Tl2": {"Vzz_1e21_V_per_m2": -4.63, "asymmetry": 0.02}, "Ce": {"Vzz_1e21_V_per_m2": null}, "Ac": {"Vzz_1e21_V_per_m2": 15.4, "asymmetry": 0.34}, "S1": {"Vzz_1e21_V_per_m2": -1.02, "asymmetry": 0.95, "Vzz_axis": "at 75° to its shortest bond (to Ce)", "isotope": "33S", "quadrupole_coupling_size_MHz": 1.71, "highest_NQR_line_MHz": 0.976}, "S2": {"Vzz_1e21_V_per_m2": 1.37, "asymmetry": 0.59, "Vzz_axis": "along c", "isotope": "33S", "quadrupole_coupling_size_MHz": 2.31, "highest_NQR_line_MHz": 1.22}}}, "ground_state": {"method": "r²SCAN+rVV10", "program": "dft", "energy_above_hull_meV_per_atom": 29, "magnetic_order": "ferromagnetic", "kind_of_order_is_decided_in_this_method": false}, "notes_on_the_results": {"notes": ["In 10²¹ V/m², Vzz comes out as +4.53 (asymmetry 0.02) at Ce. That isn't given as a value, since the f shell may be partly filled, and this calculation can't be relied on for which of its orbitals are filled.", "By Löwdin's projections, S1's p orbital along the axis of Vzz holds 1.58 electrons, and the two across it 1.55 each on average; S2's p orbital along the axis of Vzz holds 1.53 electrons, and the two across it 1.56 each on average. These counts move charge from anions to cations, so they compare only between sites with like neighbours, and to about 0.03 electron. In our tests an imbalance of under 0.2 electron followed the gradient poorly.", "Where the asymmetry is near 1, Vzz's sign and axis say little.", "The remaining notes are on the crystal's structure and ground state.", "The magnetic order is undecided, since the lowest states are too close to rank with confidence.", "The gap depends on the order: in r²SCAN+rVV10 and on the same k-points, another state, with opposed spins and no net moment, has a gap that is 0.09 eV wider.", "Beside the open 4f shell of trivalent Ce, the gap in r²SCAN+rVV10 usually opens at the 4f levels, and one of this size was typically a third of HSE06's in our tests."]}, "run_times": {"this_property": ["r²SCAN+rVV10 single point with electric field gradients (8 atoms, 200 k-points, spin-polarised): 75 s on 16 vCPUs (Intel Xeon).", "r²SCAN+rVV10 single point (8 atoms, 200 k-points, spin-polarised): 94 s on 16 vCPUs (Intel Xeon).", "Together these used 45 vCPU-minutes."]}}